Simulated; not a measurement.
{"material": "amorphous Si₆₆Al₃₄ oxynitride with 45% N", "nominal_atomic_percent": {"Al": 13.63, "N": 26.96, "O": 32.95, "Si": 26.46}, "how_its_cells_were_made": "The learned potential PET-MAD-S 1.6 cooled 6 melts of about 99 atoms (starting temperature 3700 to 4300 K) at 81 to 94 K/ps, with its pressure corrected to DFT's, to 45% of their starting temperature, and then to 300 K in a few ps. VASP, in r²SCAN+rVV10 without spin, then relaxed each glass's atoms and volume at 0 K. Springs kept the hot anions from pairing. So fast a quench leaves more disorder than a real glass has, and the composition may really crystallise or unmix.", "cell": "Number 2 of 6. One cell's values scatter about the glass's.", "atoms_in_the_cell": {"Al": 14, "N": 26, "O": 32, "Si": 25}, "structure": {"method": "A learned potential's quench, last relaxed in r²SCAN+rVV10 by our DFT code.", "cubic_cell_side_angstrom": 10.409, "positions_angstrom": {"Al": [[8.43, 1.54, 9.88], [5.6, 5.61, 3.77], [3.61, 0.63, 3.15], [9.46, 6.8, 6.7], [9.77, 10.14, 7.35], [1.09, 8.47, 5.72], [4.06, 5.28, 9.26], [1.33, 4.59, 7.04], [5.7, 8.07, 10.34], [0.51, 0.31, 3.4], [8.92, 4.64, 10.24], [0.93, 0.16, 10.29], [3.93, 3.79, 6.33], [7.97, 3.53, 4.47]], "N": [[6.93, 2.24, 8.97], [1.74, 7.35, 1.79], [6.3, 0.75, 6.8], [0.31, 3.06, 7.37], [2.9, 2.21, 6.6], [8.64, 7.48, 2.65], [0.16, 5.8, 7.66], [3.73, 10.11, 6.13], [2.81, 7.58, 5.62], [7.1, 2.34, 3.36], [9.73, 3.73, 4.93], [1.82, 4.98, 5.11], [10.27, 5.22, 2.75], [7.61, 6.66, 6.84], [5.74, 8.77, 6.43], [0.09, 5.52, 0.1], [0.83, 10.31, 1.67], [2.26, 9.31, 10.2], [10.09, 6.68, 4.96], [10.07, 0.71, 9.05], [4.1, 7.07, 0.17], [2.58, 4.99, 1.56], [4.56, 3.91, 10.41], [3.95, 2.32, 2.45], [3.03, 4.3, 7.97], [8.11, 9.52, 8.16]], "O": [[1.81, 2.14, 9.39], [6.05, 7.1, 4.49], [9.57, 3.02, 9.87], [7.89, 3.0, 6.31], [8.14, 8.56, 5.08], [3.32, 9.49, 2.39], [3.69, 8.18, 8.1], [1.26, 10.19, 6.52], [10.17, 8.44, 6.88], [4.39, 5.12, 5.17], [5.98, 1.95, 0.96], [7.19, 7.31, 9.5], [9.55, 1.32, 3.56], [8.32, 9.17, 0.48], [6.2, 8.16, 1.57], [7.68, 10.02, 2.85], [2.09, 0.82, 4.25], [4.31, 1.8, 8.98], [3.9, 6.47, 3.25], [9.89, 7.81, 9.37], [8.5, 1.4, 1.15], [5.52, 3.36, 6.78], [0.2, 9.09, 4.19], [7.52, 5.12, 3.75], [7.97, 5.09, 1.21], [5.68, 9.46, 9.23], [9.39, 1.04, 6.25], [5.12, 0.47, 4.11], [5.28, 4.31, 2.51], [2.01, 6.73, 9.23], [7.91, 4.92, 8.87], [5.4, 5.89, 8.32]], "Si": [[8.21, 1.16, 2.7], [3.08, 6.11, 4.79], [0.94, 5.73, 1.53], [6.65, 2.35, 7.27], [9.59, 2.63, 6.22], [0.41, 6.45, 9.15], [3.81, 3.8, 1.55], [6.9, 7.68, 5.69], [6.48, 9.79, 7.86], [5.7, 2.59, 2.45], [8.43, 8.47, 9.44], [5.31, 0.02, 5.63], [3.26, 6.6, 1.69], [2.43, 0.74, 5.92], [5.48, 2.51, 9.91], [3.93, 8.5, 6.55], [0.25, 2.33, 8.84], [8.59, 5.73, 2.53], [6.99, 6.06, 8.29], [3.03, 2.55, 8.3], [9.35, 7.97, 4.14], [0.22, 5.09, 4.44], [2.97, 7.99, 9.52], [7.67, 8.71, 1.92], [2.0, 9.08, 1.52]]}}, "density": {"method": "The volume that VASP's r²SCAN+rVV10 gave after the learned potential's quench.", "known_error": "It was 4% from the measured density (root mean square) in 45 oxide glasses and dense films.", "g_per_cm3": 2.88}, "thermal_conductivity": {"method": "Calculated by the harmonic theory of Allen and Feldman, in r²SCAN+rVV10 without spin, by our plane-wave PAW DFT code. That relaxed the cell's atoms again at its volume, to 0.003 eV/Å, and found its force constants by perturbation theory, at 500 eV and Γ. They were interpolated to 4×4×4 wavevectors, with the long-ranged forces of the Born charges. A mode's diffusivity sums its couplings to the others by the heat flux, and we gave that sum's delta function a Gaussian's standard deviation of 1.7 meV, which is four spacings of the lower half of the modes. The modes have Bose–Einstein statistics, and the structure is frozen at every temperature. Anharmonicity, the long free paths of sound waves, any electrons' heat and a film's interfaces are left out.", "known_error": "It usually reads low, and it failed its check on films. For about 55 bulk oxide glasses at room temperature, it gave a median 0.8 of the measured value, and 0.65 to 1.1 for eight in ten. About a quarter of those were measured as diffusivities, which we multiplied by our own heat capacities. For 19 oxide and nitride films the median was 0.8 too, but that range was 0.5 to 1.6, and it predicted the changes between one laboratory's films no better than assuming none. In–Zn and In–Ga–Zn oxides read 0.45 to 0.75, and no oxide of Hf or Zr could be checked. Other temperatures are nearly unchecked, and the cold values can be much lower still, as Si₃N₄'s was at 100 K.", "at_300_k_w_per_m_k": 1.23, "along_x_y_and_z_at_300_k_w_per_m_k": [1.35, 1.1, 1.23], "by_temperature_w_per_m_k": {"100 K": 0.488, "150 K": 0.761, "200 K": 0.965, "250 K": 1.12, "300 K": 1.23, "400 K": 1.38, "500 K": 1.47, "600 K": 1.53}}, "dielectric_response": {"method": "Perturbation theory in r²SCAN+rVV10 by our DFT code, on a shifted 2×2×2 mesh, with the ions' part from the harmonic modes at Γ. One soft mode can dominate that part in a cell.", "known_error": "These weren't themselves checked against measurements. In 356 oxide cells both constants were a median 2% above those of a method in VASP, whose static constant erred by about 25% against measured oxides. That one was 1.6 to 1.8 times too high for five of nine films with much La or Zr, and only 0.4 to 0.6 of the four highest measured constants, those of Nb₂O₅, SrTa₂O₆, LaLuO₃ and a bismuth borate.", "electronic_dielectric_constant": 3.21, "static_dielectric_constant": 8.72, "mean_born_charges_e": {"Al": 2.83, "N": -2.22, "O": -1.89, "Si": 3.15}}, "run_times": ["r²SCAN+rVV10 relaxation, perturbation theory with a field and Allen–Feldman sums in our DFT code (97 atoms): 346 s on 16 vCPUs (AMD EPYC)."]}